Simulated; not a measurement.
{"material": "amorphous SiO₂/largely crystalline HfO₂ with an oxide layer of 50% Ca and 50% Mg", "family": "dipole layers between amorphous silica and largely crystalline hafnia", "design": {"dopant": "Mg", "codopant": "Ca", "share": 50}, "added_cations_1e14_per_cm2": {"Ca": 3.63, "Mg": 3.63}, "method": "Learned potentials made this structure. NEP89 quenched the two films, and PET-MAD relaxed them, and then, with every mass set to 25 u, melted the middle of the stack at 5000 K, held it at 3200 K for 4.5 ps, cooled it to 1400 K in 9 ps and then to 100 K, and relaxed it. r²SCAN at 500 eV (PAW, Γ point, dipole correction) then relaxed it for up to 12 steps, towards 0.12 eV/Å. Atoms tagged 0 stayed where the potentials put them, and those tagged 2 moved as one body. The undoped stacks' and crystalline oxides' values were calculated beforehand in the DFT code, with the same PAW files. A threshold shift is the vacuum step of a blank, which is the same stack with a layer of HfO₂, less this stack's.", "check_against_measurements": "This method missed its check: for six elements, differences between mean shifts were 0.32 V off, where 0.25 was allowed and predicting no change gives 0.44. That supports a large change's direction, and not its size. The other quantities are unchecked. No measured shift was compared for Ca.", "limits": "There is no silicon channel, gate metal or fixed charge, and the layer was put at the interface by hand. The potentials have no explicit long-range electrostatics. PET-MAD's energies favour large dipoles more than r²SCAN's do, so it probably exaggerates differences between layers. The slab's free faces can set its gap. The melt's height is fixed by an assumed volume for each oxide, which the added thickness mostly repeats.", "note": "This is one small glass. Its step scatters from glass to glass by 0.6 to 1.2 V, depending on the layer, so only the mean of many is a prediction. A state's shares are as the DFT code divides it among the atoms, and another division would give other shares.", "zero_of_the_shifts": "The blank only adds HfO₂ to HfO₂, which should shift nothing, yet its vacuum step lies 0.26 ± 0.05 V from that of the stack with no layer, for an unknown cause. So the zero of these shifts is unsure by about that much, and those from the blank were mostly more negative than the measured ones.", "threshold_shift_of_all_cells_V": {"mean": -0.598, "standard_error": 0.076, "cells": 128, "mean_from_the_stack_with_no_layer": -0.333}, "r2SCAN": {"vacuum_step_hafnia_less_silica_eV": -2.057, "slab_gap_eV": 4.03, "highest_filled_state_shares": {"O": 0.95, "Si": 0.03, "Hf": 0.0, "Ca": 0.0, "Mg": 0.02}, "lowest_empty_state_shares": {"O": 0.4, "Si": 0.0, "Hf": 0.6, "Ca": 0.0, "Mg": 0.0}, "threshold_shift_V": 0.058, "largest_force_left_eV_per_angstrom": 0.097, "dopants": {"Ca": {"effective_coordination_number": 5.8, "oxygen_bond_angstrom": 2.372, "share_of_its_oxygens_on_Si": 0.38, "share_of_its_oxygens_on_Hf": 0.71}, "Mg": {"effective_coordination_number": 3.66, "oxygen_bond_angstrom": 1.954, "share_of_its_oxygens_on_Si": 0.42, "share_of_its_oxygens_on_Hf": 0.58}}, "Si_O_Si_bridges": 44, "oxygens_on_one_Si": 8, "O_O_bonds": 0}, "HSE06_on_that_structure": {"vacuum_step_hafnia_less_silica_eV": -2.222, "slab_gap_eV": 5.092}, "structure_from_the_learned_potentials": {"cell_angstrom": [10.5, 10.5, 28.0], "elements": "O O O O Si O O Si O O O Si O O Si O O Si O O O O O O O O O O Si O Si O Si O O Si O Si O O O O Si O Si O O Si O O Si Si Si O O Si O O O O O Si Si O Si Si O Si Si Si O O O O O O O O O O O Hf Hf O Hf Hf O O O O O O O O O O O O O Hf O Hf O Hf O O O Hf O O O O Hf O O O O O Hf O Hf O Hf Hf Hf Hf Hf Hf Hf Hf O O O Hf Hf O O Hf O O O Hf O Hf O Ca O Ca O Ca Mg O Mg Mg Ca Mg O O O O", "tags": "1011110101001111001100110100100110001000100101010101011100000001010010011121111122212121112221212222221212111222111122121121111121221222222211121111111111111111", "positions_angstrom": [[3.37, 5.314, 12.18], [8.316, 8.392, 5.305], [5.951, 5.33, 11.433], [0.718, 10.056, 12.446], [4.451, 4.798, 11.061], [0.786, 4.767, 10.74], [6.318, 6.711, 5.126], [4.849, 1.759, 11.81], [1.421, 1.264, 5.38], [6.23, 9.386, 9.97], [6.534, 1.057, 5.805], [5.37, 5.598, 5.818], [3.727, 9.756, 9.847], [4.175, 5.079, 9.497], [7.468, 9.062, 10.948], [0.069, 2.508, 11.78], [9.181, 1.003, 5.446], [1.27, 0.757, 8.677], [7.825, 10.285, 11.93], [1.227, 2.21, 9.5], [0.269, 9.429, 5.581], [5.67, 9.144, 5.613], [9.778, 5.802, 12.687], [3.24, 7.417, 8.979], [2.613, 5.385, 7.421], [5.398, 6.682, 13.583], [7.86, 4.992, 7.982], [8.038, 2.604, 7.163], [5.869, 6.836, 12.052], [3.978, 0.631, 5.581], [2.709, 4.539, 6.037], [9.147, 6.038, 10.022], [3.552, 8.238, 10.345], [3.137, 3.019, 6.334], [5.168, 0.045, 7.878], [8.206, 8.943, 8.205], [1.028, 10.022, 9.75], [0.126, 0.5, 5.964], [1.202, 4.577, 5.444], [2.591, 0.856, 7.75], [4.32, 3.226, 11.384], [9.595, 8.329, 7.626], [6.825, 8.054, 5.887], [7.206, 7.741, 11.864], [2.78, 1.459, 6.249], [5.28, 1.232, 10.34], [8.992, 4.563, 5.643], [10.264, 6.103, 11.225], [10.44, 6.802, 5.652], [3.613, 1.207, 12.695], [10.389, 5.257, 6.125], [0.98, 9.102, 11.161], [3.793, 6.082, 8.262], [0.174, 7.69, 11.062], [9.382, 3.477, 9.504], [7.214, 0.513, 13.291], [3.939, 5.173, 5.149], [8.042, 10.459, 7.639], [7.034, 8.044, 7.516], [0.086, 0.824, 7.576], [4.993, 6.322, 7.218], [9.786, 8.22, 6.011], [7.77, 4.099, 6.633], [8.562, 8.891, 9.785], [9.235, 4.966, 8.852], [5.118, 10.414, 9.456], [6.305, 4.276, 5.974], [5.329, 0.082, 6.255], [0.217, 3.201, 10.359], [7.97, 1.132, 6.528], [10.423, 5.112, 7.76], [2.438, 8.431, 11.47], [7.356, 8.977, 17.066], [10.043, 3.68, 19.266], [5.832, 7.153, 22.82], [10.208, 7.22, 19.16], [4.403, 1.695, 17.257], [7.159, 3.631, 18.215], [4.679, 0.006, 19.171], [7.337, 6.94, 18.615], [8.594, 1.901, 21.058], [1.874, 8.898, 22.446], [4.461, 0.15, 21.347], [4.802, 8.799, 17.147], [9.708, 3.651, 21.347], [6.139, 5.248, 18.785], [5.873, 5.396, 20.864], [2.386, 5.628, 18.169], [9.818, 0.199, 19.18], [3.392, 6.885, 15.503], [8.274, 7.147, 22.872], [3.022, 0.149, 22.871], [3.345, 5.4, 21.058], [8.009, 6.858, 15.439], [0.581, 7.151, 22.818], [4.77, 3.616, 19.224], [5.832, 3.649, 22.822], [0.624, 8.897, 20.861], [3.022, 3.649, 22.874], [1.874, 5.399, 22.446], [8.273, 0.148, 22.87], [7.126, 8.898, 22.447], [4.771, 7.557, 11.114], [1.874, 1.897, 22.446], [1.805, 4.475, 14.549], [0.622, 5.4, 20.86], [1.384, 3.224, 17.357], [0.637, 9.09, 18.739], [4.763, 7.203, 19.254], [3.345, 1.9, 21.058], [8.596, 8.898, 21.057], [8.594, 5.4, 21.056], [8.745, 7.3, 17.175], [6.226, 10.118, 14.178], [2.293, 8.538, 17.859], [9.892, 9.041, 17.16], [8.273, 3.65, 22.874], [5.872, 1.891, 20.864], [3.622, 7.025, 17.45], [0.622, 1.89, 20.862], [3.708, 5.439, 14.212], [7.187, 0.166, 19.015], [7.125, 1.897, 22.448], [6.083, 8.848, 18.75], [8.423, 0.15, 17.454], [0.52, 5.357, 18.645], [3.417, 10.37, 17.36], [0.429, 1.952, 18.637], [4.459, 3.65, 21.35], [5.914, 1.862, 18.611], [3.022, 7.149, 22.872], [5.873, 8.897, 20.864], [1.768, 0.441, 18.424], [9.711, 0.15, 21.345], [7.125, 5.399, 22.448], [3.345, 8.899, 21.057], [0.582, 3.651, 22.816], [4.46, 7.151, 21.347], [5.832, 0.15, 22.82], [0.581, 0.149, 22.818], [9.7, 1.785, 17.039], [0.554, 3.227, 15.455], [10.006, 5.717, 17.024], [9.711, 7.15, 21.345], [8.481, 1.089, 14.045], [3.591, 3.803, 17.165], [5.079, 5.581, 17.189], [2.092, 3.241, 12.568], [6.182, 1.749, 12.761], [4.981, 1.509, 14.966], [8.989, 5.596, 14.353], [3.168, 0.055, 15.443], [8.152, 3.055, 16.579], [2.224, 0.208, 13.728], [6.078, 8.169, 15.191], [10.065, 1.093, 12.97], [4.428, 3.799, 14.928], [1.019, 1.76, 14.24], [7.005, 1.459, 16.797], [9.219, 3.858, 15.172]]}, "structure_after_r2SCAN": {"cell_angstrom": [10.5, 10.5, 28.0], "elements": "O O O O Si O O Si O O O Si O O Si O O Si O O O O O O O O O O Si O Si O Si O O Si O Si O O O O Si O Si O O Si O O Si Si Si O O Si O O O O O Si Si O Si Si O Si Si Si O O O O O O O O O O O Hf Hf O Hf Hf O O O O O O O O O O O O O Hf O Hf O Hf O O O Hf O O O O Hf O O O O O Hf O Hf O Hf Hf Hf Hf Hf Hf Hf Hf O O O Hf Hf O O Hf O O O Hf O Hf O Ca O Ca O Ca Mg O Mg Mg Ca Mg O O O O", "tags": "1011110101001111001100110100100110001000100101010101011100000001010010011121111122212121112221212222221212111222111122121121111121221222222211121111111111111111", "positions_angstrom": [[3.51, 5.409, 12.086], [8.316, 8.392, 5.305], [6.106, 5.41, 11.352], [0.841, 10.092, 12.443], [4.607, 4.868, 10.998], [0.875, 4.816, 10.613], [6.318, 6.711, 5.126], [5.024, 1.843, 11.745], [1.421, 1.264, 5.38], [6.329, 9.46, 9.966], [6.534, 1.057, 5.805], [5.37, 5.598, 5.818], [3.812, 9.782, 9.883], [4.262, 5.074, 9.449], [7.578, 9.145, 10.932], [0.196, 2.603, 11.765], [9.181, 1.003, 5.446], [1.27, 0.757, 8.677], [7.982, 10.378, 11.879], [1.237, 2.228, 9.46], [0.269, 9.429, 5.581], [5.67, 9.144, 5.613], [10.0, 5.895, 12.613], [3.265, 7.418, 9.007], [2.613, 5.385, 7.421], [5.545, 6.758, 13.525], [7.86, 4.992, 7.982], [8.038, 2.604, 7.163], [6.008, 6.903, 11.993], [3.978, 0.631, 5.581], [2.709, 4.539, 6.037], [9.186, 6.064, 10.006], [3.63, 8.257, 10.348], [3.137, 3.019, 6.334], [5.168, 0.045, 7.878], [8.206, 8.943, 8.205], [1.102, 10.047, 9.762], [0.126, 0.5, 5.964], [1.202, 4.577, 5.444], [2.591, 0.856, 7.75], [4.491, 3.31, 11.36], [9.595, 8.329, 7.626], [6.825, 8.054, 5.887], [7.326, 7.84, 11.87], [2.78, 1.459, 6.249], [5.378, 1.302, 10.271], [8.992, 4.563, 5.643], [10.388, 6.158, 11.119], [10.44, 6.802, 5.652], [3.804, 1.285, 12.644], [10.389, 5.257, 6.125], [1.092, 9.131, 11.158], [3.793, 6.082, 8.262], [0.294, 7.738, 10.939], [9.39, 3.495, 9.536], [7.391, 0.626, 13.227], [3.939, 5.173, 5.149], [8.042, 10.459, 7.639], [7.034, 8.044, 7.516], [0.086, 0.824, 7.576], [4.993, 6.322, 7.218], [9.786, 8.22, 6.011], [7.77, 4.099, 6.633], [8.641, 8.913, 9.766], [9.235, 4.966, 8.852], [5.185, 10.449, 9.449], [6.305, 4.276, 5.974], [5.329, 0.082, 6.255], [0.274, 3.249, 10.317], [7.97, 1.132, 6.528], [10.423, 5.112, 7.76], [2.543, 8.452, 11.502], [7.674, 9.188, 16.908], [10.352, 3.914, 19.107], [6.191, 7.39, 22.656], [10.518, 7.449, 18.99], [4.69, 1.904, 17.129], [7.472, 3.86, 18.054], [5.017, 0.224, 19.021], [7.672, 7.152, 18.445], [8.954, 2.138, 20.893], [2.234, 9.135, 22.282], [4.82, 0.386, 21.183], [5.11, 8.995, 16.989], [10.067, 3.888, 21.183], [6.456, 5.482, 18.612], [6.232, 5.633, 20.7], [2.712, 5.834, 18.085], [10.124, 0.429, 19.016], [3.518, 7.024, 15.407], [8.633, 7.384, 22.708], [3.381, 0.386, 22.706], [3.705, 5.636, 20.894], [8.291, 7.055, 15.322], [0.94, 7.388, 22.654], [5.105, 3.846, 19.067], [6.191, 3.886, 22.658], [0.983, 9.134, 20.697], [3.381, 3.886, 22.71], [2.233, 5.636, 22.282], [8.632, 0.385, 22.706], [7.486, 9.135, 22.283], [4.896, 7.612, 11.068], [2.234, 2.134, 22.282], [1.962, 4.617, 14.392], [0.982, 5.636, 20.696], [1.681, 3.45, 17.222], [0.941, 9.326, 18.576], [5.106, 7.42, 19.096], [3.704, 2.137, 20.894], [8.956, 9.135, 20.893], [8.953, 5.637, 20.892], [9.082, 7.536, 17.016], [6.377, 10.253, 14.101], [2.621, 8.757, 17.773], [10.227, 9.277, 16.98], [8.632, 3.887, 22.71], [6.232, 2.128, 20.7], [3.908, 7.233, 17.311], [0.981, 2.127, 20.698], [3.833, 5.579, 14.112], [7.519, 0.387, 18.852], [7.484, 2.134, 22.284], [6.406, 9.061, 18.579], [8.726, 0.365, 17.275], [0.83, 5.579, 18.47], [3.718, 10.568, 17.255], [0.728, 2.179, 18.485], [4.819, 3.887, 21.186], [6.224, 2.078, 18.448], [3.381, 7.385, 22.708], [6.232, 9.134, 20.7], [2.06, 0.664, 18.277], [10.07, 0.387, 21.181], [7.484, 5.636, 22.284], [3.704, 9.136, 20.893], [0.941, 3.888, 22.652], [4.819, 7.388, 21.183], [6.192, 0.387, 22.656], [0.94, 0.386, 22.654], [10.0, 2.011, 16.878], [0.779, 3.357, 15.346], [10.371, 5.974, 16.82], [10.07, 7.386, 21.181], [8.656, 1.18, 14.009], [3.883, 4.014, 17.056], [5.392, 5.816, 17.016], [2.247, 3.337, 12.452], [6.379, 1.86, 12.669], [5.142, 1.685, 14.829], [9.282, 5.775, 14.294], [3.385, 0.229, 15.364], [8.397, 3.247, 16.415], [2.41, 0.293, 13.663], [6.355, 8.281, 15.056], [10.251, 1.178, 12.946], [4.588, 3.963, 14.829], [1.234, 1.868, 14.162], [7.28, 1.664, 16.656], [9.467, 4.019, 15.038]]}, "run_times": ["melt and quench of 2 cells with the learned potential PET-MAD, 64 runs (160 atoms): 2,110 to 10,808 s each on 4 vCPUs (AMD EPYC, Intel Xeon).", "r²SCAN relaxation, 128 runs (160 atoms): 82 to 822 s each on 16 vCPUs (AMD EPYC, Intel Xeon).", "HSE06 single point, 4 runs (160 atoms): 378 to 899 s each on 16 vCPUs (AMD EPYC, Intel Xeon)."]}